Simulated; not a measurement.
{"formula": "CeFe2Al10", "space_group": "Cmcm", "property": "orbital make-up of the electronic states", "method": {"name": "r²SCAN, with Löwdin's projections of the states", "program": "our DFT code", "known_error": "In our tests on 61 crystals, our DFT code and VASP agreed within 0.05 eV on a centre and 1 point on a share nine times in ten, but another choice of orbitals often changes a share by 10 to 60% of itself, and typically moves a centre by 0.1 eV, or by 0.3 for an early metal's d and 0.7 for a metal's p."}, "notes": ["Our DFT code projects the states on free atoms' orbitals, made orthogonal by Löwdin's method, and our own script averages over energy, so counts and shares are approximate.", "A shell's centre is the mean energy of the middle 80% of its filled states, over all its element's atoms, and its marks are the means around their 10% and 90% points. Its count includes its share of the bonds, so a formally empty shell has one too.", "Energies are from the Fermi level, and states are counted down to −12 eV, or −17 for Ce 5d and Al 3p. A shell may have gaps between its marks, so its centre is a mean and needn't be a level. Weight in a distant band can pull a mark far out, and the centre too.", "Densities of states are of both spins, and are converged to about 5%, except beside narrow peaks and in dips. Those at the Fermi level are averaged over about 0.1 eV, so beside a steep edge they take in its tail.", "The rest of the states lies in shells that aren't named, such as most elements' outer s, or in no orbital, as between the atoms. Most metals' empty p shells aren't projected on, so their neighbours' counts and shares take in part of that weight.", "The d shell of Ce is wide enough to take in part of the neighbours' states, so its weight in the filled states and at the Fermi level can be too high.", "These states are calculated without spin–orbit coupling, which would split Ce 4f.", "The remaining notes are on the crystal's structure and ground state.", "r²SCAN leaves the 4f electron of trivalent Ce at the Fermi level, which can make an insulator a metal. A partly filled 4f shell has several states in r²SCAN, and a calculation can end in one that is up to 0.1 eV per atom above the lowest.", "r²SCAN can give a metal moments that are too large, or that the real one lacks, and can choose the wrong order."], "structure": {"cell": {"a": 8.914, "b": 10.153, "c": 8.966}, "sites": [["Ce", "4c", 0, 0.1228, 0.25], ["Fe", "8d", 0.25, 0.25, 0], ["Al", "8e", 0.2278, 0, 0], ["Al", "8f", 0, 0.1624, 0.5987], ["Al", "8f", 0, 0.3769, 0.0532], ["Al", "8g", 0.1489, 0.6276, 0.25], ["Al", "8g", 0.2301, 0.3608, 0.25]], "relaxed_in": "r²SCAN", "starting_structure": "a calculated one from the Materials Project"}, "values": {"filled_shells": {"Ce 5d": {"electrons_per_atom": 2.7, "centre_eV": -2.9, "lower_mark_eV": -6.5, "upper_mark_eV": -0.7}, "Ce 4f": {"electrons_per_atom": 1.1, "centre_eV": -0.62, "lower_mark_eV": -2.1, "upper_mark_eV": -0.1}, "Fe 3d": {"electrons_per_atom": 7.1, "centre_eV": -1.85, "lower_mark_eV": -3.7, "upper_mark_eV": -0.6}, "Al 3p": {"electrons_per_atom": 2.1, "centre_eV": -4.07, "lower_mark_eV": -8.4, "upper_mark_eV": -1.0}}, "states_at_the_fermi_level_per_eV_per_atom": 0.25, "mean_states_per_eV_per_atom_in_ranges_from_the_fermi_level": {"−1.5 to 0 eV": 0.59, "−0.3 to 0 eV": 0.31, "0 to 0.3 eV": 0.51, "0 to 1.5 eV": 0.98}, "shares_at_the_fermi_level_percent": {"Ce 4f": 39, "Al 3p": 24, "Fe 3d": 21, "Ce 5d": 7, "the rest": 9}, "states_at_the_fermi_level_per_eV_per_atom_of_its_element": {"Ce 5d": 0.24, "Ce 4f": 1.25, "Fe 3d": 0.34, "Al 3p": 0.076}}, "ground_state": {"method": "r²SCAN", "program": "our DFT code", "energy_above_hull_meV_per_atom": 0, "magnetic_order": "antiferromagnetic"}, "notes_on_the_results": {"notes": ["Within 1.5 eV of the Fermi level the density of states, per eV and atom and averaged over about 0.1 eV, is highest (1.70) at +0.95 eV. It stays above half of that from +0.28 to +1.18 eV. Within 1.5 eV of the Fermi level it is lowest (0.22) at −0.05 eV."]}, "run_times": {"this_property": ["Our DFT code, r²SCAN single point with density of states (52 atoms, 4×4×4 k-mesh, 448-point k-mesh for the density of states, spin-polarised): 21 min on 16 vCPUs (AMD EPYC)."]}}